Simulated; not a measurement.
{"formula": "Sc4CuAg3", "space_group": "P4/mmm", "property": "phonon-limited electrical resistivity", "method": {"name": "An attempt at harmonic phonons and their coupling to the electrons by linear response in r²SCAN, without spin–orbit coupling", "program": "dft", "known_error": "In our tests, several metals that have been made had an imaginary phonon in PBEsol, and of the 48 that didn't, three had one in r²SCAN."}, "structure": {"cell": {"a": 3.355, "c": 13.633}, "sites": [["Sc", "2g", 0, 0, 0.1143], ["Sc", "2g", 0, 0, 0.3719], ["Cu", "1c", 0.5, 0.5, 0], ["Ag", "1d", 0.5, 0.5, 0.5], ["Ag", "2h", 0.5, 0.5, 0.2437]], "relaxed_in": "r²SCAN", "starting_structure": "a calculated one from the Alexandria database"}, "values": {"resistivity_300K_microohm_cm": null}, "ground_state": {"method": "r²SCAN", "program": "dft", "energy_above_hull_meV_per_atom": 4, "magnetic_order": "none"}, "notes_on_the_results": {"notes": ["No value is given. In r²SCAN it has an imaginary harmonic phonon, of 3.2i meV at q = (0.5, 0.5, 0) in the reciprocal axes of the cell that is given. The crystal may distort, or be held by its atoms' own motion, or the functional may be wrong. A mode this small can also come from too few k-points. Over the two modes of that frequency, Cu has 88% of the atoms' mean square displacement. That displacement is 100% in the plane of a and b. Of the mean square motion between Cu and its nearest neighbours (Sc), 23% is along the bonds and the rest across them."]}, "run_times": {"this_property": ["r²SCAN single point, 2 runs (8 atoms): 25 s (64 k-points) and 64 s (576 k-points) on 4 vCPUs (Intel Xeon).", "r²SCAN relaxation (8 atoms, 256 k-points, 3 steps): 22 s on 4 vCPUs (Intel Xeon).", "r²SCAN DFPT electron–phonon coupling with its ground state, Boltzmann resistivity and Eliashberg equations, stopped early after an imaginary phonon (8 atoms, 128 k-points, 16-point q-mesh): 1.8 min on 60 vCPUs (Intel Xeon).", "Together these used 1.9 vCPU-hours."]}}